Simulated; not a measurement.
{"formula": "RbNiMnS3", "space_group": "P2_1/m", "property": "orbital make-up of the electronic states", "method": {"name": "r²SCAN, with Löwdin's projections of the states", "program": "our DFT code", "known_error": "In our tests on 61 crystals, our DFT code and VASP agreed within 0.05 eV on a centre and 1 point on a share nine times in ten, but another choice of orbitals often changes a share by 10 to 60% of itself, and typically moves a centre by 0.1 eV, or by 0.3 for an early metal's d and 0.7 for a metal's p."}, "notes": ["Our DFT code projects the states on free atoms' orbitals, made orthogonal by Löwdin's method, and our own script averages over energy, so counts and shares are approximate.", "A shell's centre is the mean energy of the middle 80% of its filled states, over all its element's atoms, and its marks are the means around their 10% and 90% points. Its count includes its share of the bonds, so a formally empty shell has one too.", "Energies are from the Fermi level, and states are counted down to −12 eV, or −17 for Rb 4p and S 3p. A shell may have gaps between its marks, so its centre is a mean and needn't be a level. Weight in a distant band can pull a mark far out, and the centre too.", "Densities of states are of both spins, and are converged to about 5%, except beside narrow peaks and in dips. Those at the Fermi level are averaged over about 0.1 eV, so beside a steep edge they take in its tail.", "The empty d shell of Rb isn't projected on, though those of Ca, Sr and Ba are. So the other atoms' figures take in part of that weight, and can read up to about a fifth higher than they would beside one of those three.", "The rest of the states lies in shells that aren't named, such as most elements' outer s, or in no orbital, as between the atoms. Most metals' empty p shells aren't projected on, so their neighbours' counts and shares take in part of that weight.", "These states are calculated without spin–orbit coupling, which would split Rb 4p.", "The remaining notes are on the crystal's structure and ground state.", "Without a U, r²SCAN can turn an insulating sulfide or selenide with moments into a metal, as r²SCAN did GaV₄S₈ in our tests, though most such metals had no gap in HSE06 either.", "r²SCAN can give a metal moments that are too large, or that the real one lacks, and can choose the wrong order."], "values": {"filled_shells": {"Rb 4p": {"electrons_per_atom": 6.0, "centre_eV": -11.46, "lower_mark_eV": -12.0, "upper_mark_eV": -11.2}, "Ni 3d": {"electrons_per_atom": 8.6, "centre_eV": -2.56, "lower_mark_eV": -4.7, "upper_mark_eV": -0.8}, "Mn 3d": {"electrons_per_atom": 5.2, "centre_eV": -3.38, "lower_mark_eV": -4.8, "upper_mark_eV": -1.5}, "S 3p": {"electrons_per_atom": 4.9, "centre_eV": -3.3, "lower_mark_eV": -5.2, "upper_mark_eV": -0.9}}, "states_at_the_fermi_level_per_eV_per_atom": 0.21, "mean_states_per_eV_per_atom_in_ranges_from_the_fermi_level": {"−1.5 to 0 eV": 0.62, "−0.3 to 0 eV": 0.29, "0 to 0.3 eV": 0.16, "0 to 1.5 eV": 0.33}, "shares_at_the_fermi_level_percent": {"S 3p": 47, "Ni 3d": 43, "Mn 3d": 5, "the rest": 5}, "states_at_the_fermi_level_per_eV_per_atom_of_its_element": {"Ni 3d": 0.55, "Mn 3d": 0.066, "S 3p": 0.2}}, "structure": {"cell": {"a": 8.648, "b": 3.561, "c": 9.415, "beta": 109.67}, "sites": [["Rb", "2e", 0.2025, 0.25, 0.2314], ["Ni", "2e", 0.0792, 0.25, 0.5939], ["Mn", "2e", 0.6517, 0.25, 0.1342], ["S", "2e", 0.1554, 0.25, 0.8471], ["S", "2e", 0.5214, 0.25, 0.8465], ["S", "2e", 0.8053, 0.25, 0.4685]], "relaxed_in": "r²SCAN", "starting_structure": "a calculated one from the Open Quantum Materials Database"}, "ground_state": {"method": "r²SCAN", "program": "our DFT code", "energy_above_hull_meV_per_atom": 77, "magnetic_order": "antiferromagnetic"}, "notes_on_the_results": {"notes": ["Within 1.5 eV of the Fermi level the density of states, per eV and atom and averaged over about 0.1 eV, is highest (0.94) at the lower end of that range. Within 1.5 eV of the Fermi level it is lowest (0.077) at +1.35 eV."]}, "run_times": {"this_property": ["Our DFT code, r²SCAN single point with density of states (24 atoms, 120 k-points, 576-point k-mesh for the density of states, spin-polarised): 8.4 min on 16 vCPUs (Intel Xeon)."]}}